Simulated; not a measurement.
{"formula": "In2Se3", "space_group": "P-3m1", "property": "surface energy and band edges", "of": {"face": "(1 0 -1 0)", "termination": "half a plane of Se, with InSe at 1.14 Å beneath it as cut"}, "method": {"name": "r²SCAN+rVV10 on a slab", "program": "dft"}, "notes": ["The cut leaves half of one plane on each side, and a face that ends in a whole plane can have very different values.", "The cut breaks 13.2 In–Se (2.64 to 2.94 Å) bonds per nm², for the two new faces together.", "The slab is bare and stoichiometric. A learned potential (PET-OMat) chose its cut and starting positions, from which r²SCAN+rVV10 relaxed it, with its middle held.", "The remaining notes are on the crystal's structure and ground state.", "A real form can lie above another if it is made at high pressure or temperature. DFT can also misrank two forms, as r²SCAN puts rutile above anatase, and hcp Co above bcc."], "caution": "Some of these results are doubtful; see the notes after them.", "structure": {"cell": {"a": 3.955, "c": 9.548}, "sites": [["In", "2d", "1/3", "2/3", 0.1947], ["Se", "1a", 0, 0, 0], ["Se", "2d", "1/3", "2/3", 0.6661]], "relaxed_in": "r²SCAN+rVV10", "starting_structure": "a calculated one from the Materials Project", "slab": {"atoms": 70, "thickness_A": 24.0, "surface_cell": {"a": 7.91, "b": 9.55, "gamma": 90.0}}}, "values": {"surface_energy_J_per_m2": null, "ionisation_energy_eV": null, "electron_affinity_eV": null}, "ground_state": {"method": "r²SCAN+rVV10", "program": "dft", "energy_above_hull_meV_per_atom": 20, "magnetic_order": "none"}, "notes_on_the_results": {"notes": ["More than 3.5 Å below the face, neighbouring atoms move 0.8 Å against each other as the slab relaxes, so it may no longer be a piece of this crystal. So its figures are unreliable, and none is given as a value.", "The remaining notes are on the crystal's structure and ground state.", "The crystal lies 20 meV per atom above another structure of this formula, one built by analogy with a form of In₂S₃, in space group I4_1/amd.", "In r²SCAN+rVV10, a gap as narrow as this crystal's is often half the real one, or less."], "on_the_method": {"known_error": "None applies, since it gives no value."}}, "run_times": {"this_property": ["The learned potential PET-OMat, first guess at the structure, which DFT may not use (5 atoms): 9 s on 4 vCPUs (AMD EPYC).", "The learned potential PET-OMat, screening and relaxations of candidate slabs, 4 runs (at most 128 atoms): from 59 s (1 face) to 2.1 min (13 faces) on 16 vCPUs, summing to 5.4 min.", "r²SCAN+rVV10 relaxation in a fixed cell, 12 runs (cell with vacuum): from 1.8 min (25 atoms, 18 k-points, 4 steps) to 78 min (70 atoms, 9 k-points, 19 steps) on 16 vCPUs (AMD EPYC), summing to 3.4 h.", "r²SCAN+rVV10 single point, 14 runs (cell with vacuum): from 32 s (25 atoms, 24 k-points) to 4.0 min (70 atoms, 12 k-points) on 16 vCPUs, summing to 21 min.", "r²SCAN+rVV10 single point, 4 runs: from 15 s (5 atoms, 312 k-points) to 24 s (10 atoms, 120 k-points) on 4 vCPUs (AMD EPYC), summing to 72 s.", "r²SCAN+rVV10 single point with band energies, 6 runs (cell with vacuum): from 54 s (35 atoms, 24 k-points, bands at 21 k-points) to 9.3 min (70 atoms, 12 k-points, bands at 17 k-points) on 16 vCPUs (AMD EPYC), summing to 20 min.", "r²SCAN+rVV10 single point with band energies (5 atoms, 144 k-points, bands at 1 k-point): 5 s on 4 vCPUs (AMD EPYC).", "HSE06 single point with band energies (5 atoms, 144 k-points, bands at 1 k-point): 25 s on 16 vCPUs (AMD EPYC).", "HSE06 single point, 2 runs (10 k-points, cell with vacuum): 8.0 min (25 atoms) and 26 min (30 atoms) on 16 vCPUs (AMD EPYC).", "Together these used 76 vCPU-hours.", "These runs were for 6 cuts of its faces together."]}}